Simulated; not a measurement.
{"formula": "InGa3O6", "space_group": "P-1", "property": "core-level binding energy in X-ray photoemission", "of": {"line": "In 3d5/2"}, "method": {"name": "HSE06 without the valence electrons' spin–orbit coupling, with a core electron taken out of one atom in a supercell of 80 atoms, and the valence electrons relaxed (ΔSCF)", "program": "dft", "known_error": "In our tests without moments, this calculation in HSE06 put 15 measured lines of elements past Ti too low by 0.4 to 2.8 eV, so only differences between one element's crystals should be set against measurements."}, "notes": ["The hole leaves the supercell charged. The DFT code adds 0.55 eV for its periodic images, with the electrons' permittivity of 3.7 to 3.9 that it gives in r²SCAN.", "Counted from the valence band's top, an energy tells as much of that top as of the atom's charge, and a spectrum that is counted from the Fermi level would lie higher.", "The energies are the calculation's own, with no measured line to set their scale. In the supercell, the DFT code's search for a lower state of the electrons was off. Satellites, vibrations and surfaces are left out.", "The remaining notes are on the crystal's structure and ground state.", "The gap in r²SCAN is typically 20 to 30% too narrow, by our tests."], "values": {"binding_energy_from_the_valence_band_top_eV": 439.1, "counted_from": "the valence band's top"}, "structure": {"cell": {"a": 6.289, "b": 6.498, "c": 6.677, "alpha": 72, "beta": 61.95, "gamma": 75.79}, "sites": [["In", "2i", 0.0768, 0.3118, 0.195], ["Ga", "2i", 0.1081, 0.1729, 0.7089], ["Ga", "2i", 0.4052, 0.8117, 0.2941], ["Ga", "2i", 0.4222, 0.6883, 0.8169], ["O", "2i", 0.0628, 0.6664, 0.0614], ["O", "2i", 0.1295, 0.9665, 0.2635], ["O", "2i", 0.2392, 0.3233, 0.4042], ["O", "2i", 0.3013, 0.6778, 0.6035], ["O", "2i", 0.3683, 0.0101, 0.7688], ["O", "2i", 0.4555, 0.3527, 0.9321]], "relaxed_in": "r²SCAN", "starting_structure": "an ordered model of a disordered alloy, made by putting other elements into a structure from the Materials Project or the Crystallography Open Database and relaxing it with the learned potential PET-OMat"}, "ground_state": {"method": "r²SCAN", "program": "dft", "energy_above_hull_meV_per_atom": 12, "magnetic_order": "none"}, "notes_on_the_results": {"notes": ["The same calculation in plain r²SCAN gives 442.25 eV. Part of that difference is the core's own, and alike in all of the element's crystals."]}, "run_times": {"this_property": ["HSE06 single point (20 atoms, 32 k-points): 26 s on 16 vCPUs (AMD EPYC).", "r²SCAN DFPT permittivity and Born charges with their ground state (20 atoms, 100 k-points, further k-points of its own for the field's response): 68 s on 16 vCPUs (AMD EPYC).", "pydefect, image-charge correction: 2 s on 4 vCPUs (Intel Xeon).", "HSE06 ΔSCF core-level binding energy from a ground state and a spin-polarised core-hole run (80 atoms, 8 k-points): 56 min on 32 vCPUs (AMD EPYC).", "r²SCAN single point (20 atoms, 32 k-points): 12 s on 4 vCPUs (AMD EPYC).", "r²SCAN ΔSCF core-level binding energy from a ground state and a spin-polarised core-hole run (80 atoms, 8 k-points): 2.4 min on 16 vCPUs (AMD EPYC).", "Together these used 31 vCPU-hours."]}}